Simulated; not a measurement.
{"formula": "Sc4Co3", "space_group": "R-3m", "property": "altermagnetism and spin splitting", "method": {"name": "r²SCAN", "program": "dft", "known_error": "Its classing of a given order agreed with a second analysis for all 137 antiferromagnets in our tests, so it is as sure as the calculated order and structure."}, "notes": ["In the calculated order, spins are opposed in 1/3 of the Co1–Co2 pairs at 3.07 Å and in 2/3 of the Co2–Co2 pairs at 4.26 Å. An element's sites are numbered as they come in the structure. The real crystal's pattern can be another.", "The remaining notes are on the crystal's structure and ground state.", "r²SCAN puts the magnetic metals Cr, Fe and Co too low in energy beside many of their compounds, so one that has been made can seem unstable, most of all where that element is among its competing phases.", "r²SCAN can give a metal moments that are too large, or that the real one lacks, and can choose the wrong order."], "caution": "The crystal's structure or ground state is in some doubt; see the notes after the results.", "structure": {"cell": {"a": 4.408, "c": 21.427}, "sites": [["Sc", "6c", 0, 0, 0.1259], ["Sc", "6c", 0, 0, 0.377], ["Co", "3a", 0, 0, 0], ["Co", "6c", 0, 0, 0.2536]], "relaxed_in": "r²SCAN", "starting_structure": "a calculated one from the Alexandria database"}, "values": {"is_altermagnet": false, "largest_spin_moment_within_a_sphere_μB": 1.05}, "ground_state": {"method": "r²SCAN", "program": "dft", "energy_above_hull_meV_per_atom": 108, "magnetic_order": "antiferromagnetic"}, "notes_on_the_results": {"notes": ["It isn't an altermagnet, since a translation takes one spin's atoms to the other's, which makes the two spins' bands the same at every k-point. None of the orders that were searched is one.", "The remaining notes are on the crystal's structure and ground state.", "In its magnetic order, a distortion strains the crystal by up to 1.0% and shifts atoms by up to 0.02 Å, which is averaged out in the structure that is given."]}}